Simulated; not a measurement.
{"formula": "Ag6GaAl", "space_group": "P4/mmm", "property": "Bader charges", "method": {"name": "r²SCAN, with Bader's analysis of the density", "program": "our DFT code", "known_error": "In our tests on over 100 crystals, our DFT code's and VASP's mean charges of an element differed by 0.01 e in the median, and by about 0.3 e at most, in perchlorates, where our DFT code's match a calculation with all the electrons."}, "notes": ["Sites are numbered by element in the order of the structure's list, and are given only where an element's atoms differ by 0.05 e or more.", "A Bader charge is not an oxidation state: in a salt it's usually smaller, and in an alloy it also counts how the atoms share the space.", "Our own script averages the atoms' charges, and gives any maximum of the density on a bond between two like atoms of a non-metal or metalloid to those atoms.", "Electrons between the atoms, as in an electride, count as an atom's unless the density has a maximum there."], "values": {"mean_charges_e": {"Ag": -0.21, "Ga": 0.25, "Al": 1.02}, "charges_of_unlike_sites_e": {"Ag1": -0.1, "Ag2": -0.34, "Ag3": -0.21}, "mean_basin_volumes_Å3": {"Ag": 17.8, "Ga": 15.7, "Al": 11.9}}, "structure": {"cell": {"a": 4.032, "c": 8.263}, "sites": [["Ag", "1a", 0, 0, 0], ["Ag", "1b", 0, 0, 0.5], ["Ag", "4i", 0, 0.5, 0.2524], ["Ga", "1c", 0.5, 0.5, 0], ["Al", "1d", 0.5, 0.5, 0.5]], "relaxed_in": "r²SCAN", "starting_structure": "a calculated one from the Alexandria database"}, "ground_state": {"method": "r²SCAN", "program": "our DFT code", "energy_above_hull_meV_per_atom": 48, "magnetic_order": "none"}, "run_times": {"this_property": ["Our DFT code, r²SCAN single point with Bader charges (8 atoms, 648 k-points): 18 s on 4 vCPUs (AMD EPYC)."]}}